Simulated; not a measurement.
{"property": "adsorption energy", "adsorbate": "O2", "adsorbate_name": "oxygen", "adsorbate_formula": "O2", "surface": "bare tetragonal W₂N(001), of the β-Mo₂N type", "series": ["Adsorption of oxidants on bare tetragonal W₂N(001), of the β-Mo₂N type, changing the oxidant", "Adsorption of O2 on the bare (100) faces of cubic nitrides and carbides, changing the compound"], "definition": "The energy of the slab with one adsorbate, less those of the relaxed clean slab and the free adsorbate, so that a negative one means binding. It has no zero-point, thermal or spin–orbit term.", "method": "Plane-wave PAW DFT, with a dipole correction and Gaussian smearing of 0.2 eV, extrapolated to none. r²SCAN+rVV10 relaxed the slabs at a cutoff of 570 eV with a shifted 2×2 mesh, and their energies are single points with a Γ-centred 3×3 mesh. rev-vdW-DF2, vdW-DF2 and RPBE each relaxed the lowest structure and its references again, with no search of its own (so a looser form may be lower in it) and with the slab scaled to its own lattice, at 510 eV (570 for vdW-DF2). The free adsorbate is in a box, at Γ with 0.01 eV of smearing. The DFT code's cutoffs are the middle of a smooth edge, and its single points have its search for lower electronic states. Its runs with the adsorbate are spin-polarised, with a free moment.", "slab": "The slab was cut from the bulk crystal, with 4 atomic layers. The lowest 2 are held at the bulk's places. The best arrangements from annealing with the learned potential PET-MAD-S were at most 0.01 eV lower in DFT. Its cell has 64 W and 32 N, and one adsorbate on one side, which is 0.68 per nm².", "search": "The learned potential PET-MAD with D3 and another learned potential proposed poses from 208 starts and 24 further moves. DFT took a few steps in 12 trials, and went on to relax 4. The search was for the whole molecule, and didn't look for its reactions, whose products may lie much lower. Starts were put in contact, so a barrier may lie between the gas and a structure here.", "known_errors": "Against 5 measured energies of small molecules on RuO₂, IrO₂ and TiN, r²SCAN+rVV10 failed our check. It missed them by 0.47 eV on average (41% of their mean), mostly binding too strongly. The other methods' errors in the energies were 31% in rev-vdW-DF2, 17% in vdW-DF2 and 36% in RPBE. Against the RPA on its own structures, on Cu, Ru, Mo and TiN, r²SCAN+rVV10 bound molecules more strongly by 0.42 eV on average (44%, in 38 cases), and atoms and radicals by 0.45 eV (12%, in 17). rev-vdW-DF2 did so by 21% and 13%. In 70 random cases, two searches that were at least as thorough as this one differed by over 0.05 eV in five (by up to 1.2 eV, or about 50%), and in a sixth only one of them found a minimum with the molecule whole. So a lower structure is missed in a few per cent or more. In 25 cases, 1.3 to 2 times the area moved the energy by 0.02 eV on average (1%), and 0.19 at most. On ten metallic faces two more held layers moved CO's and O's energies by 0.06 eV on average (2%), and by 0.13 at most.", "notes": ["This ordered crystal is a model of the cubic phase, whose N atoms are disordered.", "Relaxed again without the adsorbate, the slab ended magnetic, and 0.02 eV below its first state in r²SCAN+rVV10, and the energies count from that lower one.", "The energies here count from a higher, metastable form."], "doubts": ["Some of these results are doubtful; see the notes after them."], "adsorption_energy_eV": {"r²SCAN+rVV10": -3.82, "rev-vdW-DF2": null, "vdW-DF2": null, "RPBE": null}, "why_null": {"rev-vdW-DF2": "It didn't keep this form in that functional. It is split into 2 × O (bonded to the surface's W). Within the adsorbate 1 O–O bond opened.", "vdW-DF2": "It didn't keep this form in that functional. It is split into 2 × O (bonded to the surface's W). Within the adsorbate 1 O–O bond opened. Within the slab 1 W–N bond opened.", "RPBE": "It didn't keep this form in that functional. It is split into 2 × O (bonded to the surface's W). Within the adsorbate 1 O–O bond opened."}, "lower_product_from_another_start": {"about": "So in r²SCAN+rVV10 the whole adsorbate is at best metastable. The barrier to this wasn't calculated and may be high, and other products may lie lower.", "binding": "It is split into 2 × O (bonded to the surface's W). Within the adsorbate 1 O–O bond opened.", "energy_from_the_same_zero_eV": {"r²SCAN+rVV10": -7.75, "rev-vdW-DF2": -7.37, "vdW-DF2": -8.06, "RPBE": -6.95}}, "log10_of_the_desorption_rate_per_s": {"about": "Only an estimate, which takes the binding energy for the barrier. Its prefactor of 1e15 per second is assumed, and could be off by two or three powers of ten. Each 0.1 eV of error in the energy is about another, and r²SCAN+rVV10 mostly binds too strongly, so the true rate is probably higher. A reaction may come first.", "150 °C": {"r²SCAN+rVV10": -30}, "300 °C": {"r²SCAN+rVV10": -19}}, "in_r²SCAN+rVV10": {"geometry": {"about": "A bond here is a distance within 0.4 Å of the sum of two covalent radii, or 0.3 Å with H.", "binding": "2 of its O are each bonded to 1 W of the surface.", "bonds_to_the_surface": {"adsorbate O to surface W (which had 3 N among its neighbours)": {"ang": [1.96], "bond_index_ICOBI": [0.77]}, "adsorbate O to surface W (which had 2 N among its neighbours)": {"ang": [1.98], "bond_index_ICOBI": [0.71]}}, "height_of_its_lowest_O_over_the_outermost_N_and_W_ang": 1.66, "its_most_changed_bonds_free_and_adsorbed_ang": {"O–O": [[1.205, 1.471]]}, "largest_move_in_the_slab_but_for_H_ang": {"N": 0.22}, "shortest_distance_to_its_periodic_images_ang": 10.64}, "parts_of_the_energy_eV": {"straining_the_slab": 0.33, "straining_the_adsorbate": 1.57, "joining_the_two_in_those_shapes": -5.72}, "rVV10's_term_within_the_whole_eV": -0.17, "bader_charges_e": {"net_on_the_adsorbate's_atoms": -1.15, "at_its_closest_bonds_before_and_after": {"surface W (which had 3 N among its neighbours)": [0.99, 1.39], "adsorbate O": [0.0, -0.58], "surface W (which had 2 N among its neighbours)": [0.65, 1.11]}}, "dipole_of_the_free_adsorbate_debye": 0.0, "work_function_clean_and_covered_eV": [3.88, 4.2], "d_band_centre_of_the_clean_site_from_the_fermi_level_eV": {"W": -0.34}, "moments_muB": {"free_adsorbate": 2.0, "clean_slab": 0.0, "slab_with_the_adsorbate": 0.06, "of_which_on_the_adsorbate_by_hirshfeld": 0.0, "largest_on_an_atom_of_the_slab": {"W": 0.39}}, "vibrations": {"about": "Harmonic and unscaled. The slab is fixed. Modes against the surface are rough, and those under 100 cm⁻¹ aren't listed.", "free_per_cm": [1627], "adsorbed_per_cm": [585, 536, 477, 281, 208, 142], "change_of_zero_point_energy_on_adsorption_eV": 0.04}, "structure": {"about": "In Å, from the slab's nearest atom, with z along the outward normal.", "cell_ang": [[12.103, 0.0, 0.0], [0.0, 12.103, 0.0], [0.0, 0.0, 23.0]], "adsorbate": ["O -0.23 2.27 1.70", "O -0.30 0.81 1.76"], "nearest_atoms_of_the_slab": ["W 0.00 0.00 0.00", "W 0.14 2.90 -0.14", "N 1.70 1.48 -0.03", "N -1.41 4.53 0.18", "N -1.43 -1.56 0.21", "W -2.94 3.10 -0.10", "W -2.96 -0.02 -0.22", "W -1.39 1.50 -1.82", "N 0.14 -0.01 -2.08", "W 3.22 3.07 -0.11"]}}, "orbital_levels_from_the_vacuum_eV": {"about": "An empty level within 1.2 eV of the vacuum is left out.", "r²SCAN+rVV10": {"free_adsorbate": {"highest_filled": -7.38, "lowest_empty": -3.94}}}, "notes_on_the_results": {"doubts": ["In r²SCAN+rVV10, the DFT code gave the warning unconfirmed_state for the clean slab."]}, "runs_below": "They are those on the slab with its adsorbate, and any that ran out of memory. The references' had like inputs, and are left out with their warnings. The first steps were stopped after six on purpose, which the DFT code can call a failure.", "run_times": ["relaxations with a learned potential, and not DFT (98 atoms): 26 s on one shared H100.", "search for poses with the learned potential PET-MAD-S 1.6.0 and D3 (98 atoms): 709 s on 16 vCPUs (AMD EPYC).", "r²SCAN+rVV10 first steps from several poses in the DFT code, 4 runs (98 atoms): 1,129 to 3,161 s each on 16 vCPUs (AMD EPYC, Intel Xeon).", "r²SCAN+rVV10 relaxation, 2 runs (98 atoms): 1,168 to 1,907 s each on 16 vCPUs (Intel Xeon).", "r²SCAN+rVV10 forces at displaced structures, for vibrations, in the DFT code (98 atoms): 5,803 s on 16 vCPUs (Intel Xeon).", "r²SCAN+rVV10 single point, 2 runs (98 atoms): 2,213 to 5,916 s each on 32 vCPUs (AMD EPYC, Intel Xeon).", "run in the DFT code that needed more memory: 325 s on 8 vCPUs (AMD EPYC).", "rev-vdW-DF2 relaxation, 2 runs (98 atoms): 142 to 343 s each on 16 vCPUs (AMD EPYC).", "rev-vdW-DF2 single point, 2 runs (98 atoms): 279 to 338 s each on 16 vCPUs (Intel Xeon).", "vdW-DF2 relaxation, 2 runs (98 atoms): 173 to 2,647 s each on 16 vCPUs (AMD EPYC, Intel Xeon).", "vdW-DF2 single point, 2 runs (98 atoms): 110 to 131 s each on 16 vCPUs (AMD EPYC, Intel Xeon).", "RPBE relaxation, 2 runs (98 atoms): 311 to 416 s each on 16 vCPUs (AMD EPYC).", "RPBE single point, 2 runs (98 atoms): 74 to 202 s each on 16 vCPUs (AMD EPYC, Intel Xeon)."]}